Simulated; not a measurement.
{"material": "amorphous Si₉₀Ba₁₀ oxynitride with 71% N", "family": "silicate glasses and oxynitrides", "design": {"base": "Si", "second": "Ba", "second_percent": 10, "third": null, "third_percent": 0, "fourth": null, "fourth_percent": 0, "nitrogen": 71}, "nominal_atomic_percent": {"Ba": 4.16, "N": 41.44, "O": 16.93, "Si": 37.47}, "method": "One cell of this glass, which learned potentials quenched from the melt and DFT then relaxed. One cell's values scatter about the glass's. Springs kept the hot anions from pairing. So fast a quench leaves more disorder than a real glass has, and the composition may really crystallise or unmix. VASP then calculated the cells in r²SCAN+rVV10 at one k-point, without spin. A cell counts as relaxed if no force is over 0.15 eV/Å. A learned potential proposes how the ions follow a strain or a field, and directions in which it slides are pinned. That can leave one cell's modulus a fifth too high. The moduli are Voigt's averages, an upper bound. Neighbours are counted within 1.32 times the cation's usual distance to its three nearest anions, and their means are over the cations. The mean bond length averages each kind of bond's median. The formation energy is from the elements' crystals and molecules, whose runs had their own cutoff and k-meshes, with no correction. The electrons' responses are plain r²SCAN's. The spectrum is of independent electrons on a finer mesh, with the empty bands raised by HSE06's shift. Tauc's line is fitted where α is 30,000 to 200,000 per cm, and no gap is given where it ends well below the cells' lowest transitions. The index is at 633 nm, from ε∞ in a finite field, with that spectrum's dispersion.", "check_against_measurements": {"summary": "Against measurements on dense films and bulk glasses of oxides and oxynitrides, this method's mean error, and its root-mean-square error in a change, were: density 1% low and 5% (45 cases); Young's modulus 18% low and 21% (29 cases); index 1% high and 3% (34 cases); dielectric constant κ 3% low and 37% (76 cases); Tauc gap 13% low and 23% (31 cases, and 1 with no value). Over amorphous materials of all sorts, they were 1% high and 2% for 50 bond lengths, and 1% high and 13% for 53 coordination numbers. No formation energy or thermal conductivity was compared.", "properties": {"density": {"bar": "met", "least_change_taken_as_resolved": "12%"}, "Young's modulus": {"bar": "missed, with an error in a change of 21% (23% among films), against a bar of 11% and 64% for predicting no change", "least_change_taken_as_resolved": "26%"}, "refractive index": {"bar": "missed, with an error in a change of 4.1% among films, against a bar of 3.5% and 19% for predicting no change", "least_change_taken_as_resolved": "7%"}, "dielectric constant κ": {"bar": "missed, with an error in a change of 37% (45% among films), against a bar of 15% and 90% for predicting no change", "least_change_taken_as_resolved": "45%"}, "Tauc gap": {"bar": "missed, with an error in a change of 23%, against a bar of 9% and 39% for predicting no change", "least_change_taken_as_resolved": "26%"}, "mean bond length": {"bar": "missed, with an error in a change of 2.7% among films, against a bar of 2% and 22% for predicting no change", "least_change_taken_as_resolved": "4%"}, "mean coordination number": {"bar": "missed, with an error in a change of 13% (15% among films), against a bar of 10% and 69% for predicting no change", "least_change_taken_as_resolved": "17%"}}}, "atoms_in_the_cell": {"Ba": 4, "N": 42, "O": 17, "Si": 38}, "density_g_per_cm3": 3.242, "youngs_modulus_gpa": 157.812, "mean_coordination": 4.262, "mean_bond_length_angstrom": 1.886, "formation_energy_ev_per_atom": -1.568, "bulk_modulus_gpa": 110.794, "shear_modulus_gpa": 62.495, "failures": [], "structure_from_the_learned_potential": {"cubic_cell_side_angstrom": 10.835, "positions_angstrom": {"Ba": [[2.331, 5.792, 6.708], [3.942, 3.481, 4.159], [0.683, 3.536, 1.501], [8.73, 6.055, 5.159]], "N": [[9.069, 5.916, 8.085], [1.587, 4.977, 4.173], [1.638, 8.808, 7.179], [0.207, 7.545, 5.111], [4.281, 4.896, 9.511], [0.253, 10.144, 10.14], [5.972, 6.69, 9.967], [4.456, 9.871, 7.059], [4.393, 8.727, 2.864], [9.926, 3.595, 3.729], [5.269, 2.365, 8.4], [1.336, 7.296, 2.593], [0.19, 7.508, 9.53], [8.99, 0.428, 8.603], [0.17, 1.977, 7.502], [0.597, 4.571, 8.836], [9.881, 0.827, 2.943], [6.684, 7.413, 1.527], [9.988, 9.044, 1.586], [7.456, 1.985, 3.68], [0.19, 10.539, 5.591], [1.794, 8.654, 0.714], [4.115, 4.052, 6.962], [8.258, 5.426, 10.692], [7.364, 10.442, 2.143], [6.606, 4.877, 7.892], [2.757, 9.552, 9.231], [9.699, 8.701, 7.38], [10.731, 4.516, 6.179], [1.561, 5.668, 0.465], [6.061, 0.418, 4.884], [1.062, 1.97, 4.789], [8.927, 3.414, 8.171], [7.031, 9.143, 7.609], [0.055, 2.089, 10.191], [8.64, 8.192, 9.965], [5.88, 4.763, 1.356], [1.405, 10.026, 3.176], [5.178, 0.792, 2.019], [3.992, 6.824, 1.002], [2.948, 7.643, 4.625], [7.088, 3.318, 10.158]], "O": [[5.315, 9.382, 0.39], [6.444, 0.653, 10.365], [8.998, 0.407, 0.4], [8.45, 1.424, 6.255], [2.954, 2.471, 2.16], [3.508, 10.421, 4.631], [2.477, 2.713, 8.957], [2.767, 0.428, 0.545], [2.391, 0.648, 7.014], [5.489, 8.53, 5.306], [6.405, 3.021, 5.855], [2.381, 6.792, 9.003], [4.963, 7.105, 7.507], [5.427, 6.266, 3.771], [7.841, 5.379, 2.982], [4.537, 2.338, 0.014], [8.475, 3.065, 1.56]], "Si": [[0.985, 1.108, 6.304], [4.914, 5.614, 0.126], [1.367, 6.706, 4.169], [8.962, 2.479, 3.035], [0.399, 0.464, 4.008], [6.144, 10.688, 0.893], [5.582, 8.583, 7.201], [10.206, 8.726, 10.687], [1.976, 10.085, 10.631], [4.883, 10.2, 5.442], [7.463, 6.994, 10.765], [0.389, 3.785, 4.752], [0.848, 2.79, 8.927], [0.768, 8.823, 2.129], [2.275, 6.996, 1.159], [6.492, 5.964, 2.464], [6.458, 0.68, 3.168], [7.486, 4.121, 0.766], [10.098, 4.607, 7.682], [4.589, 7.6, 4.159], [7.172, 1.704, 5.32], [9.272, 1.84, 7.635], [10.05, 0.678, 10.032], [5.079, 8.129, 1.384], [9.075, 10.554, 1.858], [1.68, 8.254, 8.787], [5.724, 3.553, 7.222], [9.511, 7.428, 8.56], [1.136, 5.903, 9.759], [5.915, 2.143, 9.947], [3.863, 3.442, 8.585], [8.472, 9.747, 8.002], [2.843, 10.042, 7.579], [0.206, 8.863, 6.17], [2.877, 9.232, 3.693], [3.801, 1.527, 1.228], [7.897, 4.503, 9.067], [5.425, 5.9, 8.57]]}}, "structure_relaxed_by_dft": {"cubic_cell_side_angstrom": 10.825, "positions_angstrom": {"Ba": [[2.32, 5.798, 6.717], [3.986, 3.534, 4.112], [0.65, 3.521, 1.483], [8.738, 6.063, 5.169]], "N": [[9.062, 5.923, 8.077], [1.6, 4.982, 4.182], [1.652, 8.797, 7.176], [0.211, 7.55, 5.107], [4.278, 4.881, 9.496], [0.245, 10.125, 10.137], [5.965, 6.673, 9.977], [4.461, 9.873, 7.073], [4.388, 8.719, 2.878], [9.923, 3.59, 3.733], [5.279, 2.357, 8.349], [1.336, 7.287, 2.598], [0.195, 7.508, 9.506], [8.994, 0.447, 8.579], [0.172, 1.994, 7.479], [0.595, 4.568, 8.83], [9.874, 0.835, 2.934], [6.674, 7.374, 1.552], [9.972, 9.037, 1.597], [7.445, 1.986, 3.666], [0.196, 10.539, 5.586], [1.772, 8.64, 0.709], [4.108, 4.044, 6.938], [8.224, 5.391, 10.683], [7.349, 10.434, 2.135], [6.599, 4.889, 7.875], [2.76, 9.554, 9.237], [9.704, 8.708, 7.377], [10.734, 4.533, 6.174], [1.55, 5.655, 0.471], [6.044, 0.434, 4.878], [1.076, 1.977, 4.78], [8.918, 3.423, 8.15], [7.045, 9.121, 7.601], [0.072, 2.075, 10.174], [8.641, 8.129, 10.007], [5.863, 4.73, 1.365], [1.4, 10.011, 3.183], [5.16, 0.791, 1.995], [3.981, 6.804, 1.018], [2.945, 7.631, 4.645], [7.074, 3.282, 10.134]], "O": [[5.301, 9.345, 0.392], [6.429, 0.609, 10.327], [8.99, 0.401, 0.392], [8.434, 1.411, 6.244], [2.977, 2.541, 2.121], [3.495, 10.428, 4.644], [2.481, 2.706, 8.939], [2.723, 0.444, 0.573], [2.389, 0.651, 7.019], [5.488, 8.538, 5.315], [6.423, 3.054, 5.825], [2.395, 6.788, 9.016], [4.955, 7.107, 7.509], [5.41, 6.248, 3.791], [7.813, 5.325, 3.028], [4.528, 2.3, 10.786], [8.468, 3.055, 1.556]], "Si": [[0.993, 1.117, 6.292], [4.897, 5.594, 0.136], [1.38, 6.708, 4.172], [8.953, 2.482, 3.035], [0.403, 0.474, 4.001], [6.128, 10.656, 0.88], [5.581, 8.58, 7.197], [10.193, 8.704, 10.69], [1.96, 10.08, 10.625], [4.866, 10.223, 5.459], [7.458, 6.971, 10.781], [0.402, 3.791, 4.749], [0.853, 2.786, 8.908], [0.759, 8.812, 2.137], [2.266, 6.984, 1.16], [6.483, 5.923, 2.483], [6.439, 0.686, 3.148], [7.459, 4.08, 0.755], [10.091, 4.618, 7.674], [4.582, 7.595, 4.175], [7.162, 1.714, 5.302], [9.267, 1.858, 7.616], [10.045, 0.673, 10.016], [5.074, 8.103, 1.408], [9.063, 10.546, 1.855], [1.69, 8.251, 8.788], [5.723, 3.571, 7.19], [9.482, 7.436, 8.568], [1.137, 5.895, 9.755], [5.915, 2.101, 9.897], [3.871, 3.428, 8.569], [8.48, 9.792, 7.903], [2.847, 10.038, 7.588], [0.222, 8.866, 6.166], [2.872, 9.23, 3.707], [3.791, 1.541, 1.207], [7.881, 4.491, 9.062], [5.42, 5.902, 8.574]]}}, "run_times": ["melt and quench on the learned potential PET-MAD-S 1.6 (with VASP's single points, to correct its pressure), 6 runs (98 to 101 atoms): 6,258 to 6,778 s each on 4 vCPUs (AMD EPYC).", "r²SCAN+rVV10 relaxation in VASP, 6 runs (98 to 101 atoms): 233 to 662 s each on 16 vCPUs (AMD EPYC, Intel Xeon).", "r²SCAN response to a field in VASP, 4 runs (98 to 101 atoms): 668 to 1,296 s each on 16 vCPUs (AMD EPYC, Intel Xeon).", "r²SCAN+rVV10 force constants in VASP, 4 runs (98 to 101 atoms): 380 to 764 s each on 16 vCPUs (AMD EPYC, Intel Xeon).", "r²SCAN+rVV10 elastic constants in VASP, 6 runs (98 to 101 atoms): 618 to 1,226 s each on 16 vCPUs (AMD EPYC, Intel Xeon).", "HSE06 levels in VASP, 4 runs (98 to 101 atoms): 155 to 262 s each on 16 vCPUs (AMD EPYC).", "r²SCAN optical spectrum in VASP, 4 runs (98 to 101 atoms): 501 to 914 s each on 16 vCPUs (AMD EPYC, Intel Xeon)."]}